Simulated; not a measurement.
{"formula": "PbS2", "space_group": "Pa-3", "property": "infrared spectrum", "method": {"name": "r²SCAN+rVV10, from the harmonic vibrations at Γ and the Born charges, with the response to a field in r²SCAN", "program": "dft", "known_error": "In our tests of r²SCAN on 200 measured infrared and Raman lines of 41 crystals, half of the frequencies were within 1.6% and nine in ten within 7%, soft ones worst, but no intensity was compared with a measurement."}, "notes": ["By symmetry, the optical modes are Ag + Eg + 3Tg, seen in Raman spectra alone; 5Tu, seen in infrared spectra alone; and 2Au + 2Eu, seen in neither.", "Only a few kinds of bond are examined in naming a mode's motion, so it may also stretch others.", "The lines are at their harmonic, transverse frequencies, and a negative one is imaginary. Stability away from Γ wasn't calculated. Intensities are areas, averaged over directions and for a mole of the formula as it's written. A relative one has the largest as 100, and is null where symmetry forbids the line. Only the main shares of the kinetic energy are given.", "The values leave out spin–orbit coupling.", "The remaining notes are on the crystal's structure and ground state.", "Without spin–orbit coupling, the gap in r²SCAN+rVV10 of a compound of Pb, Bi or Po can be far wider than the real one, as it is in PbTe and Bi₂Te₃.", "With spin–orbit coupling a gap in r²SCAN+rVV10 is usually too narrow, so it needn't be nearer the real one than the gap without."], "caution": "Some of these results are doubtful; see the notes after them.", "values": {"infrared_active_lines": 5, "strongest_line_cm-1": 120, "its_intensity_km_per_mol": 869, "total_intensity_km_per_mol": 919, "highest_polar_longitudinal_frequency_cm-1": 189, "lines": [{"frequency_cm-1": -17, "symmetry": "Tu", "relative_intensity": 2, "raman_active": false, "kinetic_energy": "S 85%", "motion": "shifts S₂ groups"}, {"frequency_cm-1": -15, "symmetry": "Eu", "relative_intensity": null, "raman_active": false, "kinetic_energy": "Pb 56%, S 44%"}, {"frequency_cm-1": 32, "symmetry": "Tu", "relative_intensity": 0, "raman_active": false, "kinetic_energy": "Pb 60%, S 40%"}, {"frequency_cm-1": 45, "symmetry": "Au", "relative_intensity": null, "raman_active": false, "kinetic_energy": "Pb 68%, S 32%"}, {"frequency_cm-1": 66, "symmetry": "Tu", "relative_intensity": 2, "raman_active": false, "kinetic_energy": "Pb 85%, S 15%"}, {"frequency_cm-1": 85, "symmetry": "Eu", "relative_intensity": null, "raman_active": false, "kinetic_energy": "S 56%, Pb 44%", "motion": "shifts S₂ groups"}, {"frequency_cm-1": 99, "symmetry": "Tu", "relative_intensity": 0, "raman_active": false, "kinetic_energy": "S 59%, Pb 41%", "motion": "shifts S₂ groups"}, {"frequency_cm-1": 110, "symmetry": "Au", "relative_intensity": null, "raman_active": false, "kinetic_energy": "S 68%, Pb 32%", "motion": "shifts S₂ groups"}, {"frequency_cm-1": 120, "symmetry": "Tu", "relative_intensity": 100, "raman_active": false, "kinetic_energy": "S 76%, Pb 24%", "motion": "shifts S₂ groups"}, {"frequency_cm-1": 193, "symmetry": "Eg", "relative_intensity": null, "raman_active": true, "kinetic_energy": "S 100%", "motion": "turns S₂ groups"}, {"frequency_cm-1": 193, "symmetry": "Tg", "relative_intensity": null, "raman_active": true, "kinetic_energy": "S 100%", "motion": "turns S₂ groups"}, {"frequency_cm-1": 208, "symmetry": "Tg", "relative_intensity": null, "raman_active": true, "kinetic_energy": "S 100%", "motion": "turns S₂ groups"}, {"frequency_cm-1": 479, "symmetry": "Tg", "relative_intensity": null, "raman_active": true, "kinetic_energy": "S 100%", "motion": "stretches S–S"}, {"frequency_cm-1": 489, "symmetry": "Ag", "relative_intensity": null, "raman_active": true, "kinetic_energy": "S 100%", "motion": "stretches S–S"}]}, "structure": {"cell": {"a": 6.885}, "sites": [["Pb", "4a", 0, 0, 0], ["S", "8c", 0.4128, 0.4128, 0.4128]], "relaxed_in": "r²SCAN+rVV10", "starting_structure": "a calculated one from the Open Quantum Materials Database"}, "ground_state": {"method": "r²SCAN+rVV10", "program": "dft", "energy_above_hull_meV_per_atom": 73, "magnetic_order": "none"}, "notes_on_the_results": {"notes": ["The Born charges, as means over directions and each element's atoms, are 3.66 for Pb and −1.83 for S. A line's dipole needn't follow from the mean Born charges, since their principal values run from −2.40 to −0.69 for S.", "The lowest vibration at Γ, at 17i cm⁻¹, is too near zero to tell whether the crystal would distort.", "The remaining notes are on the crystal's structure and ground state.", "Another structure of this formula, one from the Materials Project in space group I4/mcm, lies 46 meV per atom below the crystal."]}, "run_times": {"this_property": ["r²SCAN+rVV10 finite-difference Γ-point phonons with their ground state, 2 runs (12 atoms): 19 s (5×5×5 k-mesh) and 53 s (250 k-points) on 16 vCPUs (AMD EPYC).", "r²SCAN DFPT permittivity and Born charges with their ground state (12 atoms, 5×5×5 k-mesh, further k-points of its own for the field's response): 23 s on 16 vCPUs (AMD EPYC).", "Together these used 25 vCPU-minutes."]}}